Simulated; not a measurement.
{"formula": "TiPd14Cu", "space_group": "P4/mmm", "property": "optical response and colour of a metal", "method": {"name": "r²SCAN", "program": "dft", "known_error": "In our tests on 21 metals, its reflectance near 633 nm missed the measured one by 4 percentage points in the median, but by 19 to 28 in copper, TiN and AuAl₂, and in an earlier test by 38 in VN."}, "notes": ["The spectrum is that of independent particles, without local fields or spin–orbit coupling. The free electrons' damping isn't calculated, but taken as 0.1 eV. The transitions between bands are smeared by 0.1 eV, and their lifetimes, which would smooth peaks and dips, are left out.", "A reflectance is a flat surface's at normal incidence, and the colour is that of its mirror reflection in daylight. They and ε are means over polarisations. The film is free-standing and has that mean ε, and the sunlight is AM1.5G. The sphere is far smaller than the wavelength, and a value for a range is a mean over photon energy.", "The lowest plasmon is taken as the first energy at which ε₁ rises through zero with an ε₂ under 2, or under 5 if that zero is sharp. The strongest peak of energy loss can lie far higher. Over 8 eV ε₁ often grazes zero, so the plasmon can be many eV wide, and another zero could have counted. Its energy hasn't been tested against measurement."], "structure": {"cell": {"a": 5.515, "c": 7.736}, "sites": [["Ti", "1a", 0, 0, 0], ["Pd", "1b", 0, 0, 0.5], ["Pd", "1d", 0.5, 0.5, 0.5], ["Pd", "2e", 0, 0.5, 0.5], ["Pd", "2f", 0, 0.5, 0], ["Pd", "8r", 0.2487, 0.2487, 0.2421], ["Cu", "1c", 0.5, 0.5, 0]], "relaxed_in": "r²SCAN", "starting_structure": "a calculated one from the Alexandria database"}, "values": {"unscreened_plasma_energy_of_free_electrons_eV": 4.59, "least_unscreened_plasma_energy_over_polarisations_eV": 4.01, "polarisation_of_plasmon_and_onset": "across c", "lowest_plasmon_eV": 8.03, "interband_onset_eV": null, "reflectance_percent": {"450 nm": 64, "550 nm": 69, "633 nm": 70, "650 nm": 70}, "permittivity_at_633_nm": {"ε1": -14, "ε2": 23}, "interband_ε2": {"0.5 eV": 105, "0.75 eV": 81, "1 eV": 59, "1.25 eV": 48, "1.5 eV": 36, "2 eV": 23, "3 eV": 12, "5 eV": 5.6}, "plasmonic_quality_−ε1/ε2_at_633_nm": 0.63, "colour_CIELAB": {"L*": 86, "a*": 0, "b*": 4, "C*": 4}, "sunlight_absorbed_by_an_opaque_piece_percent": 28, "daylight_through_a_10_nm_film_percent": 20, "width_of_hyperbolic_range_eV": 0.0, "absorption_of_a_small_sphere_in_water_um2_per_um3": {"400 to 700 nm": 14, "700 to 1350 nm": 2.9}, "mean_interband_ε2_from_800_to_2500_nm": 63}, "ground_state": {"method": "r²SCAN", "program": "dft", "energy_above_hull_meV_per_atom": 15, "magnetic_order": "none"}, "notes_on_the_results": {"notes": ["The free electrons' plasma energy is 4.59 eV (4.9 across c and 4.0 along c). The plasmon is given for light polarised across c, where the crystal conducts best. With the transitions between bands, the lowest plasmon lies at 8.03 eV, where that polarisation's ε₁ rises through zero and ε₂, with the free electrons' part, is 1.5.", "For light polarised across c, the ε₂ of the transitions between bands is already over 1 at 0.3 eV, the lowest energy that is looked at, so no onset is given. A clear window, in which it stays under 1 just above the plasmon, is looked for only where the plasmon lies under 5 eV.", "The absorption of a small sphere of it in water has no strong, clear peak between 0.5 and 5 eV, but rises to 96 μm² per μm³ by 5 eV. The sphere's plasmon needs ε₁ near −3.5 and a small ε₂."]}, "run_times": {"this_property": ["r²SCAN single point with independent-particle optics (16 atoms, 256 k-points, 290 bands, k·p interpolation between the k-points): 10 min on 4 vCPUs (Intel Xeon)."]}}